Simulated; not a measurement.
{"formula": "TlSbO3", "space_group": "R-3", "property": "band gap", "method": {"name": "HSE06, without phonons or spin–orbit coupling, but for the values that name the coupling", "program": "dft", "known_error": "In our tests on 31 oxides and halides of Zn, Cd, Ga, In, Ge, Sn or Sb, HSE06's gap was nearly always narrower than the measured one, by 0.55 eV on average."}, "notes": ["HSE06's band edges were sought on its k-mesh, at points where the ground state's bands lie at or near their edges, and where its own levels pointed to a narrower gap. So a place that symmetry doesn't fix is usually taken from those bands, and is only rough.", "The change that spin–orbit coupling makes to the gap is from HSE06 made self-consistent with it.", "Coordinates of k are in the reciprocal axes of the conventional cell."], "values": {"band_gap_eV": 3.26, "gap_type": "indirect", "valence_top_at": "Γ", "conduction_bottom_at": "near k = (0.12, 0, 1.4)", "least_direct_gap_eV": 3.51, "least_direct_gap_at": "Γ", "band_gap_with_spin_orbit_eV": 3.19, "least_direct_gap_with_spin_orbit_eV": 3.4}, "structure": {"cell": {"a": 5.322, "c": 21.064}, "sites": [["Tl", "6c", 0, 0, 0.1248], ["Sb", "6c", 0, 0, 0.3335], ["O", "18f", -0.0001, 0.381, 0.0526]], "relaxed_in": "r²SCAN+rVV10", "starting_structure": "a calculated one from the Materials Project"}, "ground_state": {"method": "r²SCAN+rVV10", "program": "dft", "energy_above_hull_meV_per_atom": 0, "band_gap_eV": 2.75, "band_gap_with_spin_orbit_eV": 2.68, "magnetic_order": "none"}, "run_times": {"this_property": ["HSE06 single point with band energies, 2 runs (10 atoms): 10 s (25 k-points, bands at 1 k-point) and 19 s (81 k-points, bands at 3 k-points) on 16 vCPUs (AMD EPYC).", "HSE06+SOC single point with band energies (10 atoms, 25 k-points, bands at 1 k-point): 56 s on 16 vCPUs (AMD EPYC).", "Together these used 23 vCPU-minutes."]}}